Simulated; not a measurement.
{"formula": "LaIn2GaBr6", "space_group": "R3", "property": "Bader charges", "method": {"name": "r²SCAN+rVV10, with Bader's analysis of the density", "program": "our DFT code", "known_error": "In our tests on over 100 crystals, our DFT code's and VASP's mean charges of an element differed by 0.01 e in the median, and by about 0.3 e at most, in perchlorates, where our DFT code's match a calculation with all the electrons."}, "notes": ["A Bader charge is not an oxidation state: in a salt it's usually smaller, and in an alloy it also counts how the atoms share the space.", "Our own script averages the atoms' charges, and gives any maximum of the density on a bond between two like atoms of a non-metal or metalloid to those atoms.", "The remaining notes are on the crystal's structure and ground state.", "The gap of a halide in r²SCAN+rVV10 is typically 25 to 35% too narrow, by our tests."], "caution": "The crystal's structure or ground state is in some doubt; see the notes after the results.", "values": {"mean_charges_e": {"La": 1.99, "In": 0.75, "Ga": 0.7, "Br": -0.7}, "mean_basin_volumes_Å3": {"La": 22.2, "In": 34.4, "Ga": 25.4, "Br": 39.9}}, "structure": {"cell": {"a": 8.24, "c": 18.194}, "sites": [["La", "3a", 0, 0, 0], ["In", "3a", 0, 0, 0.2335], ["In", "3a", 0, 0, 0.7175], ["Ga", "3a", 0, 0, 0.4869], ["Br", "9b", 0.0157, 0.4108, 0.2603], ["Br", "9b", 0.054, 0.6488, 0.7723]], "relaxed_in": "r²SCAN+rVV10", "starting_structure": "a calculated one from the Alexandria database"}, "ground_state": {"method": "r²SCAN+rVV10", "program": "our DFT code", "energy_above_hull_meV_per_atom": 114, "magnetic_order": "none"}, "notes_on_the_results": {"notes": ["The remaining notes are on the crystal's structure and ground state.", "The crystal's relaxation moved far from the starting structure."]}, "run_times": {"this_property": ["Our DFT code, r²SCAN+rVV10 single point with Bader charges (10 atoms, 5×5×5 k-mesh): 67 s on 4 vCPUs (Intel Xeon)."]}}